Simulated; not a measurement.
{"material": "amorphous B₂Hf₂O₇ on GaP", "family": "amorphous insulators on silicon, germanium and other cubic channels", "design": {"channel": "GaP", "host": "Hf", "guest": "B", "share": 0.5, "nitrogen": 0}, "what": "one cell of amorphous B₂Hf₂O₇", "formula": "Hf20B20O70", "method": "Quenched from the melt with the learned potential PET-MAD, which also gave the vibrations, and relaxed with its cell in r²SCAN (our DFT code). The gap with vibrations is from one snapshot, so its difference from the gap at rest is noisy. A gap is at Γ. It passes over one filled level for every 20 anions, and up to as many empty ones that are spread over fewer than ten atoms. The optical permittivity is from r²SCAN in VASP.", "check_against_measurements": {"summary": "This method failed its check, against internal photoemission from one group on 12 channels and photoemission from seven groups on silicon. Between channels, a change in the insulator's conduction edge over the channel's valence edge was 0.68 eV off (root mean square), where 0.5 was allowed and predicting no change gives 0.70. A change of insulator was 0.69 eV off for electrons, against 0.64, and 0.87 for holes, against 0.92. Without silica, both were about twice as far off as predicting no change. Against internal photoemission, the conduction edges of insulators other than silica lay 0.5 eV too low on silicon, on average, and 0.5 eV too high on germanium. Barriers for holes were 0.7 eV too high on average, and Al₂O₃'s and HfO₂'s on silicon 0.9 to 2.3 eV too high. Nine of the alloy channels weren't compared, SiGe among them. The channel's gap, which the barrier for electrons subtracts, is unchecked, as are the density, the permittivity and the bonds.", "properties": {}}, "caveats": ["By our own rule, a cell is partly crystallised if its cations' strongest Bragg peak is over half a perfect crystal's. Glassy ones have 0.15 to 0.4 of it, and some lie between.", "The hybrid's gaps of these glasses can miss those of real films by about 2 eV either way. Silica's is 9.9 eV against a measured 8.9 (Afanas'ev and Stesmans, 2000)."], "quench_ps": 14.1, "partly_crystallised": false, "density_g_cm3": 5.459, "optical_permittivity_zz": 2.972, "gap_ev": {"r2scan": 4.958, "hse06": 6.094, "dielectric_dependent_pbe0": 7.719, "dielectric_dependent_pbe0_with_vibrations": 7.094}, "cations": {"B": {"anions_around": 3.05, "median_bond_angstrom": 1.374}, "Hf": {"anions_around": 5.9, "median_bond_angstrom": 2.092}}, "largest_force_left_ev_angstrom": 0.038, "structure_from_learned_potential": {"lattice_angstrom": [[11.467, 0.0, 0.0], [0.0, 11.467, 0.0], [0.0, 0.0, 11.467]], "sites_fractional": [["B", 0.3573, 0.3484, 0.8306], ["O", 0.3911, 0.4992, 0.4601], ["O", 0.2178, 0.3116, 0.2352], ["B", 0.8064, 0.5906, 0.8162], ["O", 0.1221, 0.903, 0.5778], ["O", 0.7222, 0.5945, 0.1973], ["O", 0.1749, 0.7713, 0.1843], ["Hf", 0.8981, 0.0469, 0.0925], ["O", 0.3669, 0.3644, 0.7158], ["O", 0.2866, 0.002, 0.653], ["O", 0.9983, 0.4214, 0.716], ["O", 0.3645, 0.176, 0.2677], ["O", 0.671, 0.4525, 0.0258], ["O", 0.9235, 0.8904, 0.7485], ["Hf", 0.7204, 0.4152, 0.2068], ["B", 0.6721, 0.566, 0.6342], ["Hf", 0.0219, 0.0502, 0.5162], ["O", 0.5519, 0.5725, 0.6121], ["B", 0.6681, 0.3051, 0.5746], ["Hf", 0.3466, 0.6168, 0.9618], ["O", 0.7857, 0.2966, 0.5513], ["B", 0.2793, 0.8093, 0.1534], ["B", 0.9124, 0.3861, 0.7836], ["O", 0.5833, 0.2789, 0.4912], ["Hf", 0.1533, 0.4945, 0.1893], ["O", 0.8324, 0.752, 0.2816], ["O", 0.4937, 0.8031, 0.4479], ["O", 0.4792, 0.0599, 0.7117], ["O", 0.8844, 0.2721, 0.8138], ["Hf", 0.6306, 0.6323, 0.0292], ["Hf", 0.5022, 0.3783, 0.0429], ["O", 0.7407, 0.0655, 0.7343], ["O", 0.9965, 0.1071, 0.6739], ["O", 0.7713, 0.6488, 0.9266], ["B", 0.4172, 0.8933, 0.463], ["B", 0.2393, 0.9219, 0.5777], ["O", 0.9551, 0.9702, 0.9485], ["Hf", 0.9954, 0.7811, 0.6351], ["O", 0.4481, 0.007, 0.4481], ["O", 0.349, 0.2687, 0.0784], ["O", 0.9719, 0.7367, 0.0304], ["Hf", 0.4612, 0.3952, 0.5783], ["B", 0.871, 0.5509, 0.5276], ["O", 0.0256, 0.3902, 0.1249], ["O", 0.9588, 0.9271, 0.2153], ["B", 0.3095, 0.2499, 0.1951], ["B", 0.3939, 0.9788, 0.699], ["Hf", 0.0048, 0.7511, 0.1925], ["Hf", 0.0824, 0.4525, 0.5681], ["O", 0.9305, 0.879, 0.4931], ["B", 0.6448, 0.0638, 0.2168], ["O", 0.5632, 0.3539, 0.2057], ["O", 0.752, 0.0139, 0.1914], ["Hf", 0.8363, 0.9361, 0.3537], ["Hf", 0.6117, 0.9643, 0.7711], ["B", 0.2196, 0.6378, 0.7144], ["O", 0.8047, 0.1381, 0.9667], ["Hf", 0.5038, 0.7095, 0.7258], ["O", 0.8326, 0.3223, 0.1028], ["O", 0.5869, 0.2662, 0.943], ["O", 0.2069, 0.5438, 0.644], ["O", 0.3083, 0.8609, 0.5019], ["O", 0.7008, 0.5856, 0.7458], ["O", 0.3239, 0.0772, 0.0031], ["O", 0.5213, 0.6751, 0.8927], ["O", 0.6235, 0.3604, 0.667], ["O", 0.9118, 0.4444, 0.4823], ["O", 0.5477, 0.0352, 0.1549], ["O", 0.7896, 0.3552, 0.3492], ["O", 0.3879, 0.4347, 0.909], ["O", 0.8367, 0.4628, 0.8431], ["O", 0.7533, 0.5613, 0.5437], ["Hf", 0.8948, 0.0742, 0.8034], ["O", 0.3353, 0.7824, 0.0436], ["O", 0.7353, 0.89, 0.9223], ["Hf", 0.4225, 0.9564, 0.0748], ["Hf", 0.8864, 0.7954, 0.897], ["O", 0.8946, 0.0866, 0.4073], ["O", 0.4215, 0.8653, 0.7315], ["O", 0.5423, 0.9316, 0.9397], ["O", 0.4747, 0.5561, 0.0734], ["O", 0.1601, 0.0915, 0.4217], ["O", 0.323, 0.6461, 0.7828], ["O", 0.1925, 0.4488, 0.4188], ["O", 0.0927, 0.2849, 0.5308], ["O", 0.6255, 0.802, 0.0801], ["O", 0.8982, 0.6668, 0.7711], ["O", 0.6373, 0.1386, 0.3066], ["B", 0.9569, 0.299, 0.1219], ["B", 0.7336, 0.6883, 0.2776], ["O", 0.1374, 0.7223, 0.7189], ["O", 0.6378, 0.8133, 0.6986], ["O", 0.3676, 0.2635, 0.4868], ["O", 0.6738, 0.9009, 0.4063], ["B", 0.604, 0.8074, 0.4004], ["O", 0.3216, 0.2402, 0.8737], ["B", 0.3286, 0.1914, 0.9803], ["B", 0.6377, 0.8739, 0.9876], ["Hf", 0.4887, 0.1596, 0.3921], ["B", 0.8278, 0.3558, 0.4585], ["O", 0.9627, 0.6217, 0.5481], ["O", 0.6365, 0.706, 0.3432], ["O", 0.3021, 0.542, 0.2749], ["O", 0.2105, 0.5546, 0.0394], ["B", 0.3002, 0.5032, 0.3852], ["O", 0.341, 0.8927, 0.2119], ["O", 0.9891, 0.1857, 0.1307], ["Hf", 0.2116, 0.2519, 0.4126], ["Hf", 0.7544, 0.3047, 0.9371], ["O", 0.0321, 0.5938, 0.2543]]}, "structure_after_r2scan": {"lattice_angstrom": [[11.591, -0.047, 0.117], [-0.047, 11.403, 0.461], [0.117, 0.461, 11.311]], "sites_fractional": [["B", 0.365, 0.3495, 0.8445], ["O", 0.3817, 0.4737, 0.451], ["O", 0.2421, 0.3241, 0.2457], ["B", 0.8022, 0.5975, 0.814], ["O", 0.1218, 0.9079, 0.5658], ["O", 0.7113, 0.6007, 0.1947], ["O", 0.1619, 0.7825, 0.1659], ["Hf", 0.8864, 0.0508, 0.0851], ["O", 0.3816, 0.3735, 0.7276], ["O", 0.2948, 0.9993, 0.621], ["O", 0.0071, 0.4418, 0.7277], ["O", 0.3717, 0.1796, 0.3076], ["O", 0.6678, 0.4612, 0.025], ["O", 0.9293, 0.9009, 0.7365], ["Hf", 0.7252, 0.4196, 0.2059], ["B", 0.6793, 0.5604, 0.6294], ["Hf", 0.0094, 0.0487, 0.5098], ["O", 0.5618, 0.5634, 0.6042], ["B", 0.6751, 0.296, 0.5826], ["Hf", 0.3429, 0.6168, 0.9586], ["O", 0.7927, 0.2944, 0.5587], ["B", 0.2747, 0.7972, 0.1462], ["B", 0.9161, 0.399, 0.7879], ["O", 0.5943, 0.2701, 0.4993], ["Hf", 0.1475, 0.4949, 0.2014], ["O", 0.8207, 0.7478, 0.2843], ["O", 0.4951, 0.7718, 0.485], ["O", 0.4974, 0.0559, 0.6284], ["O", 0.8829, 0.2823, 0.8107], ["Hf", 0.6212, 0.639, 0.024], ["Hf", 0.5028, 0.3801, 0.0551], ["O", 0.7375, 0.075, 0.7166], ["O", 0.9832, 0.1272, 0.6527], ["O", 0.7634, 0.6551, 0.9194], ["B", 0.4108, 0.858, 0.4679], ["B", 0.238, 0.9111, 0.5682], ["O", 0.9371, 0.9778, 0.9392], ["Hf", 0.9944, 0.7779, 0.6348], ["O", 0.4373, 0.9671, 0.4241], ["O", 0.3658, 0.2511, 0.0986], ["O", 0.9545, 0.7415, 0.0295], ["Hf", 0.4703, 0.3837, 0.5807], ["B", 0.8823, 0.5484, 0.5272], ["O", 0.0215, 0.3817, 0.1585], ["O", 0.9473, 0.928, 0.2139], ["B", 0.3246, 0.2473, 0.2188], ["B", 0.4053, 0.9782, 0.6555], ["Hf", 0.9958, 0.755, 0.1901], ["Hf", 0.0982, 0.464, 0.5773], ["O", 0.9289, 0.871, 0.4881], ["B", 0.6341, 0.0597, 0.2256], ["O", 0.5723, 0.3542, 0.216], ["O", 0.7433, 0.018, 0.1962], ["Hf", 0.8263, 0.9305, 0.3555], ["Hf", 0.6106, 0.9645, 0.7448], ["B", 0.2267, 0.6497, 0.7059], ["O", 0.7881, 0.1426, 0.9617], ["Hf", 0.5096, 0.7073, 0.7055], ["O", 0.8331, 0.3278, 0.0989], ["O", 0.582, 0.2773, 0.949], ["O", 0.2214, 0.5657, 0.6274], ["O", 0.3027, 0.8277, 0.5156], ["O", 0.7012, 0.5871, 0.7407], ["O", 0.3288, 0.0653, 0.024], ["O", 0.5209, 0.6779, 0.8795], ["O", 0.6297, 0.3461, 0.6765], ["O", 0.9265, 0.442, 0.4898], ["O", 0.5436, 0.0347, 0.1575], ["O", 0.7986, 0.371, 0.3544], ["O", 0.384, 0.4357, 0.9208], ["O", 0.837, 0.4704, 0.846], ["O", 0.7646, 0.5537, 0.5422], ["Hf", 0.8856, 0.0914, 0.7908], ["O", 0.332, 0.7757, 0.0361], ["O", 0.7241, 0.8915, 0.9039], ["Hf", 0.4341, 0.9393, 0.0817], ["Hf", 0.8781, 0.8047, 0.8889], ["O", 0.8797, 0.0821, 0.4032], ["O", 0.4355, 0.8757, 0.7177], ["O", 0.5372, 0.9542, 0.918], ["O", 0.4702, 0.5574, 0.0747], ["O", 0.1344, 0.1343, 0.423], ["O", 0.3281, 0.6554, 0.7729], ["O", 0.1809, 0.4568, 0.4044], ["O", 0.1563, 0.3081, 0.5857], ["O", 0.599, 0.8135, 0.0672], ["O", 0.8941, 0.6759, 0.7653], ["O", 0.6229, 0.1193, 0.3228], ["B", 0.9535, 0.2984, 0.1243], ["B", 0.7225, 0.6851, 0.279], ["O", 0.1377, 0.7232, 0.7209], ["O", 0.6448, 0.8141, 0.6873], ["O", 0.3808, 0.2424, 0.5223], ["O", 0.6691, 0.8795, 0.4243], ["B", 0.6009, 0.7858, 0.4189], ["O", 0.3334, 0.237, 0.8912], ["B", 0.3397, 0.1813, 0.0014], ["B", 0.6247, 0.8865, 0.9683], ["Hf", 0.491, 0.1313, 0.4353], ["B", 0.8373, 0.3609, 0.4647], ["O", 0.9669, 0.6258, 0.5445], ["O", 0.6252, 0.696, 0.3482], ["O", 0.2976, 0.5695, 0.2705], ["O", 0.2063, 0.5534, 0.0416], ["B", 0.2967, 0.51, 0.3761], ["O", 0.3458, 0.8587, 0.215], ["O", 0.9839, 0.1865, 0.1075], ["Hf", 0.232, 0.2695, 0.4381], ["Hf", 0.7473, 0.313, 0.9354], ["O", 0.0252, 0.5957, 0.256]]}, "run_times": ["r²SCAN and HSE06 on the channel's crystal in our DFT code (8 atoms): 15 s on 16 vCPUs (AMD EPYC).", "melt, quench and vibrations of the glass with PET-MAD, 6 runs (110 atoms): 899 to 1,088 s each on 4 vCPUs (Intel Xeon).", "r²SCAN relaxation of the glass in our DFT code, 6 runs (110 atoms): 247 to 1,365 s each on 16 vCPUs (AMD EPYC, Intel Xeon).", "levels of the glass in our DFT code, once with HSE06 and twice with dielectric-dependent PBE0, 6 runs (110 atoms): 320 to 625 s each on 16 vCPUs (AMD EPYC, Intel Xeon).", "melt and quench of the insulator on the channel with PET-MAD, 10 runs (232 atoms): 1,276 to 3,307 s each on 16 vCPUs (AMD EPYC).", "r²SCAN relaxation of the stack in our DFT code, 10 runs (232 atoms): 201 to 681 s each on 16 vCPUs (AMD EPYC, Intel Xeon)."]}